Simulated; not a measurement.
{"formula": "Sr3MoO6", "space_group": "P2_1/c", "property": "point defect", "of": {"defect": "Mo vacancy"}, "method": {"name": "r²SCAN supercell at one k-point, searched from several starting structures in PBEsol, corrected for its size, and set against HSE06's band edges", "program": "VASP 6.6.1, with our DFT code for the band edges and the permittivity, and pydefect 0.10.1 for the correction", "known_error": "This sort of defect wasn't checked systematically, but donors' levels deeper than 0.1 eV were 0.4 eV from measured ones on average, and anion vacancies' 0.6 eV; formation energies were 0.5 eV off for Schottky and Frenkel pairs, nearly all in halides, and a like calculation of neutral oxygen vacancies was 0.8 eV off."}, "notes": ["Charges from +2 to −6 were calculated, in a supercell of 80 atoms whose images lie 11.6 Å apart. There, at one mean-value k-point, away from Γ, VASP relaxed 29 defect structures with PBEsol, and then, with r²SCAN, the best at each charge that the defect held. A relaxation stops, often at its first step in the second functional, once it is predicted to gain under 4 meV more in the first or 8 meV in the second, and that gain is counted. One that runs out of steps may have up to 50 meV left. The size correction (after Kumagai and Oba) uses a static permittivity of 21 to 29 by axis.", "The remaining notes are on the crystal's structure and ground state.", "The gap in r²SCAN is typically 20 to 30% too narrow, by our tests."], "caution": "Some of these results are doubtful; see the notes after them.", "values": {"stable_charges": null, "transition_levels": null, "formation_energy_with_fermi_level_at_valence_band_top_eV": null, "formation_energy_with_fermi_level_in_mid_gap_eV": null}, "structure": {"cell": {"a": 5.809, "b": 6.07, "c": 10.154, "beta": 124.84}, "sites": [["Sr", "2a", 0, 0, 0], ["Sr", "4e", 0.2598, 0.0532, 0.7453], ["Mo", "2d", 0.5, 0, 0.5], ["O", "4e", 0.1805, 0.0465, 0.2828], ["O", "4e", 0.2752, 0.6727, 0.0449], ["O", "4e", 0.3989, 0.2369, 0.0646]], "relaxed_in": "r²SCAN", "starting_structure": "a calculated one from the Alexandria database"}, "ground_state": {"method": "r²SCAN", "program": "our DFT code", "energy_above_hull_meV_per_atom": 13, "magnetic_order": "none"}, "notes_on_the_results": {"notes": ["The band edges are HSE06's, by our DFT code, 3.7 eV apart. Aligned by the mean electrostatic potential, HSE06's valence-band top lies 0.73 eV below r²SCAN's, and its conduction-band bottom 0.26 eV above r²SCAN's, whose gap is 2.70 eV with the supercell's settings. Unless it is said below, a deep level stays put while those edges move, so its depth changes by that edge's shift.", "The defect's levels aren't settled, since at a charge of +2, +1, 0, −2, −4 and −6 the whole cell rearranged. Started from the same rearrangement, the perfect supercell gains nothing that matters in PBEsol, so the rearrangement is the defect's own, and reaches too far for this cell.", "The study goes on without counting those runs of the defect, so none of the numbers below is settled. That leaves no calculated state at a charge of +1, −2, −4 and −6, though one there may be stable. It may lie far lower, so any formation energy below may be far too high, and any charge beyond those that were calculated is a guess. As the Fermi level rises through the gap, the defect's charge goes from +2 to −1. (+2/−1) isn't settled: at a charge of +1, a state that holds its electron may be missing. Whatever that state's energy, the charges +2 and 0 cross 2.56 eV above the valence-band top and 1.13 eV below the conduction-band bottom. The charge of −1 may not be stable at all, since the state at a charge of +1 may lie lower.", "At a charge of −1, with one unpaired electron and 81% of the atoms' spin on two O, one O atom nearby moves 2.6 Å, into the empty site, and then has 2 O at 1.42 to 1.45 Å. At a charge of +2, one O atom nearby moves 2.3 Å, into the empty site, and then has 3 O at 1.46 Å, and 6 atoms have between them formed 4 O–O bonds of 1.45 to 1.49 Å.", "Formation energy, not settled: 7.81 eV with the Fermi level in mid-gap (4.12 eV at the valence-band top and 6.80 eV at the conduction-band bottom), under the conditions of growth that favour the defect most, with a chemical potential, counted from the element at 0 K, of −7.45 eV for Mo, in equilibrium with O₂ gas at 1000 K and 1 bar and solid SrO from the Materials Project. Under the conditions that favour it least, it costs 6.98 eV more.", "At a charge of +2, +1, 0, −2, −4 and −6 at least one starting structure didn't settle, or rearranged the whole cell, and is left out. At a charge of −4 or above, the vacancy's holes can bond the anions around it in many ways. So further starting structures brought those anions together, or moved one towards the empty site. The most promising new structures, if any, were also relaxed in r²SCAN, and count where it finds them clearly lower. A still lower one isn't ruled out. Not every starting structure settled in the search for a distortion that traps an electron at a charge of +2, so a lower state at a charge of +1 may have been missed.", "These further numbers aren't settled. States at a charge of +2, +1, 0, −2, −4 and −6 aren't counted, since the whole cell rearranged. If they are counted, then by r²SCAN's own states, at +2, +1, 0, −1, −2, −4 and −6, (+2/0) lies 1.58 eV above the valence-band top, (0/−2) lies 1.82 eV above the valence-band top, the metastable (+2/+1) lies 1.59 eV below the conduction-band bottom, (−2/−4) lies 1.16 eV below the conduction-band bottom, (−4/−6) lies 1.02 eV below the conduction-band bottom and the uncounted state at a charge of +1 misses being stable by 0.52 eV. The formation energy in mid-gap is then 6.45 eV, under the conditions of growth that favour the defect most.", "At a charge of +2 it has in effect become O on Mo's site beside a vacancy of O. No barrier to that change was calculated, so a plain vacancy may persist, with other levels. Only the nearest neighbours are listed, so longer bonds may be left out.", "The remaining notes are on the crystal's structure and ground state.", "The crystal lies 13 meV per atom above another structure of this formula, one built by analogy with a form of Sr₃WO₆, in space group P1."]}, "run_times": {"this_property": ["Our DFT code, r²SCAN single point (20 atoms, 36 k-points): 10 s on 4 vCPUs (AMD EPYC).", "Our DFT code, HSE06 single point with band energies (20 atoms, 36 k-points, bands at 5 k-points): 2.2 min on 16 vCPUs (AMD EPYC).", "Our DFT code, r²SCAN single point with band energies (20 atoms, 64 k-points, bands at 4 k-points): 16 s on 4 vCPUs (AMD EPYC).", "Our DFT code, r²SCAN DFPT Γ-point phonons, permittivity and Born charges with their ground state (20 atoms, 60 k-points, further k-points of its own for the field's response): 72 s on 16 vCPUs (AMD EPYC).", "pydefect, finite-size charge corrections, 33 runs: 2 to 3 s each on 4 vCPUs, summing to 85 s.", "Its runs, timed or not, include those on the perfect crystal, and any on an element, but not those behind its hull of competing phases."]}}